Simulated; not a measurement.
{"formula": "Ag3In2Sn", "space_group": "Cmcm", "property": "plasma frequency and Fermi velocity", "method": {"name": "r²SCAN", "program": "The DFT code and BoltzTraP2 26.3.1", "known_error": "In our tests on 28 metals, its plasma frequencies missed the measured ones by 13% in the median and were mostly too high, most of all in the magnets Fe and FeSn, at 1.7 and 2.6 times the measured."}, "notes": ["BoltzTraP2 interpolated the bands from 2420 irreducible k-points. The sums over the Fermi surface are at 300 K, without spin–orbit coupling. The plasma frequency is Drude's, unscreened. All electrons are taken to have one mean free path λ, which isn't calculated. Correlations that make electrons heavier are left out.", "The remaining notes are on the crystal's structure and ground state.", "r²SCAN puts grey tin, the reference for Sn, about 0.1 eV per atom too far below white tin, the metal (against the real difference in Mehl et al., arXiv:2010.07168). So a metal's formation energy can be about 0.1 eV too high for each Sn atom, as our fit to measured intermetallics also finds, with a wide scatter. That changes its energy above the hull only where elemental Sn is a competing phase."], "structure": {"cell": {"a": 10.792, "b": 8.643, "c": 5.646}, "sites": [["Ag", "4a", 0, 0, 0], ["Ag", "8e", 0.3303, 0, 0], ["In", "8g", 0.1658, 0.2121, 0.25], ["Sn", "4c", 0, 0.7083, 0.25]], "relaxed_in": "r²SCAN", "starting_structure": "a calculated one from the Alexandria database"}, "values": {"plasma_frequency_eV": 6.48, "rms_fermi_velocity_1e5_m_per_s": 10.1, "resistivity_times_mean_free_path_1e-16_ohm_m2": 12.7, "lowest_plasma_frequency_eV": 6.05, "highest_plasma_frequency_eV": 6.77, "resistivity_times_mean_free_path_along_best_axis_1e-16_ohm_m2": 11.8, "resistivity_times_mean_free_path_along_worst_axis_1e-16_ohm_m2": 14.4}, "ground_state": {"method": "r²SCAN", "program": "dft", "energy_above_hull_meV_per_atom": 69, "magnetic_order": "none"}, "notes_on_the_results": {"notes": ["The plasma frequency is 6.77 eV along a, 6.60 along c and 6.05 along b, with a root mean square of 6.48. On their own k-mesh, these sums have 0.34 states per eV and atom at the Fermi level.", "The resistivity times λ is 11.8 × 10⁻¹⁶ Ω m² along c, 12.1 along a and 14.4 along b, with a harmonic mean of 12.7."]}, "run_times": {"this_property": ["r²SCAN single point with band energies, 11 runs (12 atoms, 180 k-points): from 7 s (bands at 58 k-points) to 42 s (bands at 807 k-points) on 16 vCPUs, summing to 4.1 min.", "BoltzTraP2, band interpolation and Boltzmann transport, 5 runs (12 atoms, 8 bands): from 8 s (58 irreducible k-points) to 35 s (2,420 irreducible k-points) on 4 vCPUs (AMD EPYC), summing to 78 s.", "Together these used 71 vCPU-minutes."]}}